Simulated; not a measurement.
{"formula": "La2Ru5Ga9", "space_group": "I4/mmm", "property": "Mössbauer parameters", "of": {"nucleus": "99Ru"}, "method": {"name": "r²SCAN", "program": "dft", "known_error": "In our tests its isomer shifts missed 11 measured ones by 0.06 mm/s on average, of a range of 1.9."}, "notes": ["The parameters are for atoms at rest. Velocities are for the γ ray of 89.4 keV. The coupling is eQVzz, for the excited level's tabulated quadrupole moment Q of +231 mb (Stone, IAEA, INDC(NDS)-0833, 2021). A site's number counts its element's sites in the structure's order.", "The isomer shift is against Ru metal, from the density at the nucleus by a straight line that is fitted to the measured shifts of 11 sites. Four of those are complex ions, which we calculated in salts of our own choice. We haven't compared this nucleus's calculated couplings with measured ones."], "caution": "Some of these results are doubtful; see the notes after them.", "structure": {"cell": {"a": 6.212, "c": 13.764}, "sites": [["La", "4c", 0, 0.5, 0], ["Ru", "2a", 0, 0, 0], ["Ru", "4d", 0, 0.5, 0.25], ["Ru", "4e", 0, 0, 0.3243], ["Ga", "2b", 0, 0, 0.5], ["Ga", "16m", 0.2073, 0.2073, 0.1542]], "relaxed_in": "r²SCAN", "starting_structure": "a calculated one, made by putting other elements into a structure from the Materials Project or the Crystallography Open Database and relaxing it with the learned potential PET-OMat"}, "values": {"sites": {"Ru1": {"isomer_shift_mm_per_s": -0.39, "quadrupole_coupling_mm_per_s": 0.03}, "Ru2": {"isomer_shift_mm_per_s": -0.54, "quadrupole_coupling_mm_per_s": -0.61, "Vzz_1e21_V_per_m2": -7.9, "asymmetry": 0, "Vzz_axis": "along c"}, "Ru3": {"isomer_shift_mm_per_s": -0.67, "quadrupole_coupling_mm_per_s": -0.33, "Vzz_1e21_V_per_m2": -4.3, "asymmetry": 0, "Vzz_axis": "along c (towards a neighbouring Ga)"}}, "mean_isomer_shift_mm_per_s": -0.56}, "ground_state": {"method": "r²SCAN", "program": "dft", "energy_above_hull_meV_per_atom": 3, "magnetic_order": "none"}, "notes_on_the_results": {"notes": ["At Ru1, a coarser mesh of k-points changes the quadrupole coupling by 0.01 mm/s.", "So its gradient, in 10²¹ V/m², isn't given as a value: Vzz = +0.37 along c and η = 0.", "By Löwdin's projections, Ru1's d orbitals hold 7.37 electrons, and dxy + dx²−y² − (dxz + dyz)/2 − dz² is +0.05, with z along the axis of Vzz; Ru2's d orbitals hold 7.50 electrons, and dxy + dx²−y² − (dxz + dyz)/2 − dz² is −0.18, with z along the axis of Vzz; Ru3's d orbitals hold 7.45 electrons, and dxy + dx²−y² − (dxz + dyz)/2 − dz² is −0.16, with z along the axis of Vzz. These counts move charge from anions to cations, so they compare only between sites with like neighbours, and to about 0.03 electron. A positive imbalance makes Vzz more positive, but uneven p orbitals, which aren't counted, often outweigh it."]}, "run_times": {"this_property": ["r²SCAN single point with electric field gradients (16 atoms, 800 k-points): 22 s on 16 vCPUs (Intel Xeon).", "r²SCAN single point with electric field gradients (16 atoms, 392 k-points): 76 s on 4 vCPUs (Intel Xeon).", "r²SCAN single point (16 atoms, 392 k-points): 79 s on 4 vCPUs (Intel Xeon).", "Together these used 16 vCPU-minutes."]}}